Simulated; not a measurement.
{"formula": "ScPO4", "space_group": "I4_1/amd", "property": "Seebeck coefficient against doping and temperature", "of": {"carriers": "holes"}, "method": {"name": "Boltzmann equation at a constant relaxation time, on HSE06's bands with spin–orbit coupling, as our own script fitted them to its levels and r²SCAN's", "program": "The DFT code and BoltzTraP2 26.3.1", "known_error": "In our only tests with gaps over 1 eV in r²SCAN, on three oxides and TiCoSb, whose gaps reach 2.2 eV, it fell short of all 14 measured coefficients, typically by a third."}, "notes": ["BoltzTraP2 interpolated the bands from 121 k-points that symmetry leaves distinct, and misses further points near the edges by about 1 meV.", "Each mass is that of one parabolic band with as many holes and the same conductivity or Seebeck coefficient.", "The values without an axis are for grains of all orientations side by side.", "While one sign of carrier conducts, the coefficient depends on how the relaxation time changes with energy, and not on its length. The second set of values has scattering in proportion to the density of states, which in doped crystals missed measurements by more, nearly always falling short, and sometimes had the wrong sign.", "Doping only moves the Fermi level in the static crystal's bands, which is crude at 10²¹ per cm³. Phonon drag and polarons are left out, and whether the crystal can be so doped or so heated isn't calculated.", "The remaining notes are on the crystal's structure and ground state.", "The gap in r²SCAN is typically 20 to 30% too narrow, by our tests."], "caution": "Some of these results are doubtful; see the notes after them.", "values": {"net_doping_per_cm3": [1e+18, 1e+19, 1e+20, 1e+21], "seebeck_coefficient_microvolt_per_K": {"300 K": [643, 445, 251, 92], "600 K": [752, 554, 358, 186], "900 K": [828, 630, 433, 248]}, "seebeck_coefficient_with_scattering_by_density_of_states_microvolt_per_K": {"300 K": [602, 404, 210, 45], "600 K": [679, 481, 284, 101], "900 K": [738, 539, 342, 156]}, "seebeck_coefficient_by_axis_microvolt_per_K": {"a": {"300 K": [638, 440, 245, 86], "600 K": [738, 540, 344, 170], "900 K": [810, 612, 415, 230]}, "c": {"300 K": [690, 492, 295, 126], "600 K": [817, 619, 423, 242], "900 K": [887, 688, 490, 297]}}, "conductivity_over_relaxation_time_1e18_per_ohm_m_s": {"300 K": [0.011, 0.11, 1.1, 11], "600 K": [0.01, 0.1, 1.0, 9.8], "900 K": [0.0094, 0.094, 0.94, 9.0]}, "conductivity_over_relaxation_time_by_axis_1e18_per_ohm_m_s": {"a": {"300 K": [0.015, 0.15, 1.5, 13], "600 K": [0.013, 0.13, 1.3, 11], "900 K": [0.011, 0.11, 1.1, 10]}, "c": {"300 K": [0.0038, 0.039, 0.41, 5.5], "600 K": [0.0055, 0.055, 0.56, 6.4], "900 K": [0.0067, 0.067, 0.67, 7.2]}}, "fermi_level_below_the_valence_band_top_eV": {"300 K": [-0.13, -0.07, -0.01, 0.1], "600 K": [-0.32, -0.2, -0.08, 0.07], "900 K": [-0.54, -0.36, -0.18, 0.02]}, "conductivity_mass_in_electron_masses": {"300 K": [2.5, 2.5, 2.5, 2.7], "600 K": [2.7, 2.7, 2.7, 2.9], "900 K": [3.0, 3.0, 3.0, 3.1]}, "seebeck_mass_in_electron_masses": {"300 K": [3.2, 3.2, 3.2, 3.3], "600 K": [3.7, 3.7, 3.7, 4.2], "900 K": [4.4, 4.4, 4.5, 4.8]}, "highest_power_factor_over_relaxation_time_1e10_W_per_m_K2_s": {"300 K": 9.3, "600 K": 34, "900 K": 55}, "doping_at_that_power_factor_per_cm3": {"300 K": 5e+20, "600 K": 1e+21, "900 K": 1e+21}, "seebeck_coefficient_at_that_power_factor_microvolt_per_K": {"300 K": 135, "600 K": 186, "900 K": 248}, "gap_of_these_bands_eV": 6.69}, "structure": {"origin_choice": 2, "cell": {"a": 6.591, "c": 5.793}, "sites": [["Sc", "4a", 0, 0.75, 0.125], ["P", "4b", 0, 0.25, 0.375], ["O", "16h", 0, 0.0698, 0.2065]], "relaxed_in": "r²SCAN", "starting_structure": "a measured one from the Crystallography Open Database"}, "ground_state": {"method": "r²SCAN", "program": "dft", "energy_above_hull_meV_per_atom": 0, "magnetic_order": "none"}, "notes_on_the_results": {"notes": ["The bands are r²SCAN's, corrected by a fit to HSE06's own levels at 57 k-points. Near the edges the fit misses a point that is left out of it by about 5 meV, on average.", "The bands have a gap of 6.69 eV, against a gap of 5.19 eV in r²SCAN with spin–orbit coupling.", "Within 0.3 eV of their top, the valence bands have maxima at Γ (one valley), at a point near k = (0, 0, 0.43) (2 valleys, 0.22 eV lower) and at a point near k = (0.01, 0, 0.37) (2 valleys, 0.26 eV lower). Here k is in the reciprocal axes of the conventional cell. Valleys with a barrier of under 15 meV between them count as one.", "The highest power factor is sought among the dopings of 10¹⁷ to 10²¹ per cm³ that give the coefficient the carriers' own sign, and leave the Fermi level within 0.5 eV of the gap. At 600 and 900 K it is still rising at one of those limits."]}, "run_times": {"this_property": ["r²SCAN+SOC single point with band energies, 2 runs (12 atoms, 72 k-points): 10 s (bands at 40 k-points) and 26 s (bands at 102 k-points) on 16 vCPUs (AMD EPYC).", "r²SCAN+SOC single point with band energies, 3 runs (12 atoms, 72 k-points): from 10 s (bands at 9 k-points) to 18 s (bands at 10 k-points) on 4 vCPUs (AMD EPYC), summing to 38 s.", "Gaussian-process model of a hybrid's correction to the bands, 3 runs: 1 to 2 s each on 4 vCPUs (AMD EPYC), summing to 5 s.", "HSE06+SOC single point with band energies, 2 runs (12 atoms, 32 k-points, light settings): 53 s (bands at 20 k-points) and 74 s (bands at 28 k-points) on 16 vCPUs (AMD EPYC).", "BoltzTraP2, band interpolation and Boltzmann transport (12 atoms, 14 bands, 121 irreducible k-points): 10 s on 4 vCPUs (AMD EPYC).", "BoltzTraP2, band interpolation and search for valleys (12 atoms, 14 bands, 121 irreducible k-points): 3 s on 4 vCPUs (AMD EPYC).", "Together these used 47 vCPU-minutes."]}}